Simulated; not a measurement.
{"formula": "NpZr2F11", "space_group": "Ibam", "property": "magnetic ground state among collinear orders", "method": {"name": "r²SCAN+U (U = 1 eV on Np)", "program": "dft", "known_error": "Our tests don't give its error for the magnetic order of a compound of Np or Pu, and it can choose the wrong order, or give one to a crystal that really has none."}, "notes": ["The moments are spins alone, and a site's is that within a sphere whose radius is about 0.4 of its atom's shortest bond.", "The values with spin–orbit coupling rest on a further run, with no atom moved and the spins started along c. All the others leave it out. A small change in an actinide's spin doesn't show that the coupling matters little.", "The moments on neptunium are the spins alone, without the orbital moment, which opposes the spin and is usually as large or larger. The real moments on neptunium, and their order, may be quite different, or they may vanish.", "With spin–orbit coupling a gap in r²SCAN+U is usually too narrow, so it needn't be nearer the real one than the gap without."], "caution": "Some of these results are doubtful; see the notes after them.", "values": {"magnetic_order": "ferromagnetic", "kind_of_order_is_decided_in_this_method": false, "net_moment_μB_per_formula_unit": 4.0, "magnetisation_T": 0.21, "site_moments_μB": {"Np": 3.51}, "with_spin_orbit": {"sizes_of_spin_moments_μB": {"Np": 3.39}, "net_spin_moment_μB_per_formula_unit": 3.89}, "without_it_on_the_same_k_points": {"sizes_of_spin_moments_μB": {"Np": 3.51}, "net_spin_moment_μB_per_formula_unit": 4.0}, "list_of_orders": [{"order": "spins opposed in all of the Np–Np pairs at 5.52 Å and all at 6.40 Å", "energy_meV_per_magnetic_atom": -0.1}, {"order": "spins opposed in all of the Np–Np pairs at 5.52 Å and half at 6.40 Å", "energy_meV_per_magnetic_atom": 0.0}, {"order": "parallel spins", "energy_meV_per_magnetic_atom": 0}, {"order": "spins opposed in all of the Np–Np pairs at 5.52 Å and none at 6.40 Å", "energy_meV_per_magnetic_atom": 0.0}]}, "structure": {"cell": {"a": 7.811, "b": 10.13, "c": 11.032}, "sites": [["Np", "4a", 0, 0, 0.25], ["Zr", "8j", 0.1322, 0.3195, 0], ["F", "4d", 0.5, 0, 0], ["F", "8j", 0.1301, 0.7198, 0], ["F", "16k", 0.1031, 0.186, 0.1362], ["F", "16k", 0.2369, 0.0771, 0.3712]], "relaxed_in": "r²SCAN+U (U = 1 eV on Np)", "starting_structure": "a calculated one from the Alexandria database"}, "ground_state": {"method": "r²SCAN+U", "program": "dft", "energy_above_hull_meV_per_atom": 20}, "notes_on_the_results": {"notes": ["By their coarse meshes of k-points, the list's energies can be several meV off.", "The lowest orders that were compared lie within 1 meV per magnetic atom of each other, so in this method the crystal would order only below about 10 K, if at all, unless other pairs of spins couple more strongly.", "The magnetic order is undecided, since the lowest states are too close to rank with confidence. One of them has opposed spins and no net moment, and the values are for another.", "No state is clearly lower than this one, of those found from seven collinear starts. The list's distances and energies, per Np, are from rougher runs with fewer k-points, on the structure relaxed from parallel spins. With the full k-points, and relaxed only where that promised a gain, the best other state lies 0.1 meV per Np lower. That is so slight that parallel spins are shown by convention. The list leaves out further states, from 0.0 up.", "An order of the f orbitals shifts atoms by up to 0.02 Å, which is averaged out in the structure that is given.", "The electrons with a U may settle in several states, and this is the lowest that a search found in this cell. The orbitals with a U have less symmetry than the starting structure, and the atoms were free to follow. A run that starts from free atoms' orbitals, with high parallel spins, ends instead in another insulating state. That lies 14 meV per atom above the lowest state that a search of the orbitals finds, with both on a starting guess that a learned potential had relaxed and DFT hadn't."]}}